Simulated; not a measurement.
{"formula": "LaPuNI2Br", "space_group": "C2/m", "property": "altermagnetism and spin splitting", "method": {"name": "r²SCAN+rVV10", "program": "dft", "known_error": "Its classing of a given order agreed with a second analysis for all 137 antiferromagnets in our tests, so it is as sure as the calculated order and structure."}, "notes": ["In the calculated order, spins are opposed in all of the Pu–Pu pairs at 3.43 Å and in none at 4.14 Å. The real crystal's pattern can be another.", "The values leave out spin–orbit coupling.", "The remaining notes are on the crystal's structure and ground state.", "A partly filled 5f shell has several states in r²SCAN, and a calculation can end in one that is up to 0.1 eV per atom above the lowest, with another gap and another ranking of the magnetic orders.", "The moments on plutonium are the spins alone, without the orbital moment, which opposes the spin and is usually as large or larger. The real moments on plutonium, and their order, may be quite different, or they may vanish. With five 5f electrons plutonium's real moment is about 1 μB at most, and with six it is zero, so a larger spin here doesn't mean a larger real moment.", "r²SCAN puts the filled 5f levels of plutonium too high and the empty ones too low, so the real gap may be much wider than r²SCAN's, as it was by 1.5 to 2 eV in our tests of three dioxides.", "With spin–orbit coupling a gap in r²SCAN+rVV10 is usually too narrow, so it needn't be nearer the real one than the gap without.", "r²SCAN+rVV10 can choose the wrong magnetic order, or give one to a crystal that really has none."], "caution": "The crystal's structure or ground state is in some doubt; see the notes after the results.", "structure": {"cell": {"a": 17.609, "b": 4.137, "c": 11.541, "beta": 119.25}, "sites": [["La", "4i", 0.1282, 0, 0.2766], ["Pu", "4i", 0.4196, 0, 0.043], ["N", "4i", 0.4337, 0, 0.8577], ["I", "4i", 0.0601, 0, 0.7336], ["I", "4i", 0.3432, 0, 0.4781], ["Br", "4i", 0.2154, 0, 0.1047]], "relaxed_in": "r²SCAN+rVV10", "starting_structure": "a calculated one from the Open Quantum Materials Database"}, "values": {"is_altermagnet": false, "largest_spin_moment_within_a_sphere_μB": 4.18}, "ground_state": {"method": "r²SCAN+rVV10", "program": "dft", "energy_above_hull_meV_per_atom": 13, "magnetic_order": "antiferromagnetic"}, "notes_on_the_results": {"notes": ["It isn't an altermagnet, since a translation takes one spin's atoms to the other's, which makes the two spins' bands the same at every k-point. None of the orders that were searched is one.", "The remaining notes are on the crystal's structure and ground state.", "The ground state's band edges weren't searched for again with spin–orbit coupling, so its gap with that may be too wide."]}}